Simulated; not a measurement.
{"formula": "NbSeSBr2", "space_group": "P-1", "property": "refractive index and optical absorption", "method": {"name": "r²SCAN+rVV10 by independent particles, moved to HSE06's gap, without excitons, local fields, phonons or spin–orbit coupling", "program": "dft", "known_error": "In our tests on 54 crystals with direct gaps over 1.2 eV, it missed the refractive index measured below the gap by 3% on average, while Abbe numbers were about a quarter too high, and absorption near the edge was often only half the measured."}, "notes": ["Local fields would lower the index and the absorption most for light polarised perpendicular to its layers. In our tests on four layered semiconductors, that index less the one within the layers was 0.2 to 0.6 too high, so a large birefringence may be half the real one, and a small one many times too small or of the wrong sign.", "The onsets share the error of HSE06's gap. We have no test on such crystals, and in our tests on other compounds of early transition metals HSE06 was usually wider than the measured gap, mostly an edge of absorption, by 0.4 to 1.0 eV.", "Coordinates of k are in the reciprocal axes of the conventional cell.", "The remaining notes are on the crystal's structure and ground state.", "The gap in r²SCAN+rVV10 is typically 20 to 30% too narrow, by our tests."], "values": {"refractive_index_at_long_wavelengths": 2.53, "electronic_permittivity": 6.4, "refractive_index_at_589_nm": 2.74, "refractive_index_at_589_nm_by_polarisation": {"at 15° from c": 2.61, "at 58° from b": 2.75, "at 23° from a": 2.85}, "birefringence_at_long_wavelengths": 0.161, "birefringence_at_589_nm": 0.242, "abbe_number": null, "onset_of_direct_absorption_at_1_per_μm_eV": 2.48, "onset_above_band_gap_eV": 0.2, "onset_of_direct_absorption_at_10_per_μm_eV": 3.41, "direct_absorption_at_589_nm_per_μm": 0, "efficiency_of_an_ideal_solar_cell_0.5_μm_thick_by_direct_absorption_percent": 12.2}, "structure": {"cell": {"a": 6.636, "b": 6.645, "c": 7.441, "alpha": 90.67, "beta": 112.4, "gamma": 120.12}, "sites": [["Nb", "2i", 0.1263, 0.3762, 0.0005], ["Se", "2i", 0.1612, 0.5709, 0.329], ["S", "2i", 0.2087, 0.7425, 0.8785], ["Br", "2i", 0.2417, 0.0882, 0.23], ["Br", "2i", 0.346, 0.3184, 0.7701]], "relaxed_in": "r²SCAN+rVV10", "starting_structure": "a calculated one, made by putting other elements into a structure from the Materials Project or the Crystallography Open Database and relaxing it with the learned potential PET-OMat"}, "ground_state": {"method": "r²SCAN+rVV10", "program": "dft", "energy_above_hull_meV_per_atom": 2, "magnetic_order": "none"}, "notes_on_the_results": {"notes": ["Every transition is moved up by 0.69 eV, which makes the least direct gap 2.34 eV, as in HSE06. The band gap in HSE06 is 2.28 eV, and without phonons nothing is absorbed between the two.", "The transition across r²SCAN+rVV10's least direct gap, at the zone-boundary point k = (−0.5, 0.5, 0.5), is forbidden or nearly so: its Kane energy 2|p|²/m is under 0.01 eV. The first transition at that point whose mean Kane energy is 1 eV or more lies 1.92 eV higher.", "Some polarisation reaches 1 per μm at 2.40 eV, and at 2.57 eV all of them do, a spread of 0.17 eV. The first polarisation lies at 68° from a and the last at 30° from b, 81° apart.", "Up to 9 eV, the mean ε₂, smoothed by 0.1 eV, has peaks of 6.7 at 3.7 eV and 9.1 at 5.2 eV.", "The mean index rises by 0.2365 from 656 to 486 nm, for an Abbe number of 7.4, which doesn't count, since the crystal absorbs at or near those wavelengths.", "Sunlight (AM1.5G) offers 9.3 mA/cm² above the band gap of 2.28 eV, of which a film 500 nm thick on a mirror, with no reflection at its front, absorbs 6.7 by direct transitions. With only the radiative loss of a perfect absorber with that gap, a film's efficiency would be 12.2%."]}, "run_times": {"this_property": ["HSE06 single point with band energies (10 atoms, 48 k-points, bands at 5 k-points): 24 s on 16 vCPUs (AMD EPYC).", "r²SCAN+rVV10 single point with independent-particle optics (10 atoms, 80 k-points, 106 bands, k·p interpolation between the k-points): 50 s on 4 vCPUs (AMD EPYC).", "r²SCAN+rVV10 single point with independent-particle optics (10 atoms, 80 k-points, 1 k-point for the optics, 28 empty bands): 18 s on 16 vCPUs (AMD EPYC).", "Together these used 15 vCPU-minutes."]}}